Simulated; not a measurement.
{"formula": "InGa3Te4", "space_group": "P6_3mc", "property": "orbital make-up of the electronic states", "method": {"name": "r²SCAN+rVV10, with Löwdin's projections of the states", "program": "our DFT code", "known_error": "In our tests on 61 crystals, our DFT code and VASP agreed within 0.05 eV on a centre and 1 point on a share nine times in ten, but another choice of orbitals often changes a share by 10 to 60% of itself, and typically moves a centre by 0.1 eV, or by 0.3 for an early metal's d and 0.7 for a metal's p."}, "notes": ["Our DFT code projects the states on free atoms' orbitals, made orthogonal by Löwdin's method, and our own script averages over energy, so counts and shares are approximate.", "A shell's centre is the mean energy of the middle 80% of its filled states, over all its element's atoms, and its marks are the means around their 10% and 90% points. Its count includes its share of the bonds, so a formally empty shell has one too.", "Energies are from the valence-band top, and states are counted down to −17 eV. A shell may have gaps between its marks, so its centre is a mean and needn't be a level. Weight in a distant band can pull a mark far out, and the centre too.", "The shares of the highest filled and the lowest empty state are means over any states that are degenerate with them. Those within 0.3 eV can differ, since a flatter band nearby can outweigh that state.", "The rest of the states lies in shells that aren't named, such as most elements' outer s, or in no orbital, as between the atoms.", "These states are calculated without spin–orbit coupling, which would split In 5p and Te 5p.", "The remaining notes are on the crystal's structure and ground state.", "Without spin–orbit coupling, a narrow gap in r²SCAN+rVV10 of a compound of Sb, Te, Hg or Tl can be too wide as well as too narrow."], "structure": {"cell": {"a": 4.126, "c": 34.369}, "sites": [["In", "2a", 0, 0, 0], ["Ga", "2a", 0, 0, 0.0758], ["Ga", "2b", "1/3", "2/3", 0.2489], ["Ga", "2b", "1/3", "2/3", 0.3196], ["Te", "2a", 0, 0, 0.2131], ["Te", "2a", 0, 0, 0.3555], ["Te", "2b", "1/3", "2/3", 0.457], ["Te", "2b", "1/3", "2/3", 0.6119]], "relaxed_in": "r²SCAN+rVV10", "starting_structure": "a calculated one, made by putting other elements into a structure from the Materials Project or the Crystallography Open Database and relaxing it with the learned potential PET-OMat"}, "values": {"filled_shells": {"In 5s": {"electrons_per_atom": 1.1, "centre_eV": -6.13, "lower_mark_eV": -10.6, "upper_mark_eV": -3.0}, "In 5p": {"electrons_per_atom": 1.8, "centre_eV": null, "lower_mark_eV": null, "upper_mark_eV": -1.5}, "Ga 4s": {"electrons_per_atom": 1.2, "centre_eV": -7.02, "lower_mark_eV": -11.5, "upper_mark_eV": -3.5}, "Ga 4p": {"electrons_per_atom": 1.9, "centre_eV": null, "lower_mark_eV": null, "upper_mark_eV": -1.7}, "Te 5s": {"electrons_per_atom": 1.7, "centre_eV": -11.48, "lower_mark_eV": -12.6, "upper_mark_eV": -6.8}, "Te 5p": {"electrons_per_atom": 4.2, "centre_eV": -3.02, "lower_mark_eV": -6.1, "upper_mark_eV": -1.5}}, "shares_within_0.3_eV_of_the_valence_band_top_percent": {"Te 5p": 71, "Ga 4p": 15, "In 5p": 4, "Ga 4s": 4, "Te 5s": 2, "In 5s": 1, "the rest": 2}, "shares_within_0.3_eV_of_the_conduction_band_bottom_percent": {"Te 5p": 37, "Ga 4s": 31, "In 5s": 11, "Ga 4p": 9, "Te 5s": 4, "In 5p": 1, "the rest": 8}, "shares_of_the_highest_filled_state_percent": {"Te 5p": 74, "Ga 4p": 13, "In 5p": 5, "Ga 4s": 4, "Te 5s": 1, "In 5s": 1, "the rest": 2}, "shares_of_the_lowest_empty_state_percent": {"Te 5p": 36, "Ga 4s": 32, "In 5s": 11, "Ga 4p": 9, "Te 5s": 4, "the rest": 7}}, "ground_state": {"method": "r²SCAN+rVV10", "program": "our DFT code", "energy_above_hull_meV_per_atom": 17, "magnetic_order": "none"}, "notes_on_the_results": {"notes": ["Part of In 5p lies far down, among the s bands, which pull its lower mark down to −11.5 eV, and can pull its centre too, which comes out at −4.33 eV, so neither is given as a value.", "Part of Ga 4p lies far down, among the s bands, which pull its lower mark down to −11.8 eV, and can pull its centre too, which comes out at −4.44 eV, so neither is given as a value."]}, "run_times": {"this_property": ["Our DFT code, r²SCAN+rVV10 single point with density of states (16 atoms, 192 k-points, 768-point k-mesh for the density of states): 80 s on 16 vCPUs (AMD EPYC)."]}}